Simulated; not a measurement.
{"formula": "C13H9BrN2", "space_group": "P-1", "property": "band gap under pressure", "method": {"name": "r²SCAN+rVV10, from cells of slightly less and more volume with the shape and atoms relaxed, at 0 K", "program": "dft", "known_error": "In our tests of r²SCAN on nine mostly stiff crystals without moments, the gap's dE/d ln V was on average 1.0 eV from the measured one and its dE/dP 7 meV per GPa, though a soft crystal's error per GPa can be many times that."}, "notes": ["Its molecules, chains or layers are only weakly bound to one another, so the modulus, and any slope per GPa, is rough."], "caution": "The crystal's structure or ground state is in some doubt; see the notes after the results.", "structure": {"cell": {"a": 6.634, "b": 7.057, "c": 12.958, "alpha": 83.01, "beta": 79.05, "gamma": 65.37}, "sites": [["C", "2i", 0.0269, 0.0564, 0.2623], ["C", "2i", 0.0039, 0.7592, 0.911], ["C", "2i", 0.0165, 0.9326, 0.6211], ["C", "2i", 0.0423, 0.7608, 0.7996], ["C", "2i", 0.1386, 0.8577, 0.216], ["C", "2i", 0.1555, 0.5647, 0.7531], ["C", "2i", 0.213, 0.6785, 0.2765], ["C", "2i", 0.3278, 0.4681, 0.2419], ["C", "2i", 0.3795, 0.4233, 0.1347], ["C", "2i", 0.3939, 0.2957, 0.3146], ["C", "2i", 0.4463, 0.9453, 0.8239], ["C", "2i", 0.491, 0.2208, 0.1022], ["C", "2i", 0.504, 0.0925, 0.2827], ["H", "2i", 0.1421, -0.0061, 0.4099], ["H", "2i", 0.1019, 0.7731, 0.5957], ["H", "2i", 0.1188, 1.0188, 0.5863], ["H", "2i", 0.1577, 0.8553, 0.1311], ["H", "2i", 0.1854, 0.6905, 0.361], ["H", "2i", 0.3262, 0.5513, 0.0768], ["H", "2i", 0.3561, 0.1043, 0.8482], ["H", "2i", 0.447, 0.0376, 0.6603], ["H", "2i", 0.4726, 0.8087, 0.9809], ["N", "2i", 0.0292, 0.2417, -0.002], ["N", "2i", 0.2483, 0.4083, 0.7114], ["Br", "2i", 0.3371, 0.3325, 0.4625]], "relaxed_in": "r²SCAN+rVV10", "starting_structure": "a measured one from the Crystallography Open Database"}, "values": {"gap_slope_with_pressure_meV_per_GPa": -165, "gap_slope_with_log_volume_eV": 1.86, "least_direct_gap_slope_with_log_volume_eV": 1.86, "hydrostatic_bulk_modulus_GPa": 11.3}, "ground_state": {"method": "r²SCAN+rVV10", "program": "dft", "energy_above_hull_meV_per_atom": 334, "band_gap_eV": 1.73, "magnetic_order": "none"}, "notes_on_the_results": {"notes": ["With 2% less and more volume (steps of 0.02 in ln V), and the shape and atoms relaxed, the pressure changes by +0.25 and −0.21 GPa, which is a bulk modulus of 11.3 GPa. Each 1% of volume changes a by 0.49%, b by 0.30% and c by 0.33%, and the angles too.", "The r²SCAN+rVV10 gap changes by −38 meV when squeezed and by +37 meV when stretched, so dE/d ln V is 1.86 eV and dE/dP is −164.8 meV per GPa.", "The gap stays direct, so the least direct gap has nearly the same slope.", "The remaining notes are on the crystal's structure and ground state.", "Its volume ends 8% smaller than in the measured structure from which it began. The calculation leaves out thermal and zero-point expansion.", "In our tests on crystals of molecules, so narrow a gap in r²SCAN+rVV10 was typically 25 to 40% narrower than HSE06's, which may itself be too narrow."]}, "run_times": {"this_property": ["r²SCAN+rVV10 relaxation in a fixed cell, 11 runs (50 atoms, 90 k-points): from 57 s (5 steps) to 3.4 min (7 steps) on 16 vCPUs (Intel Xeon), summing to 20 min.", "r²SCAN+rVV10 single point with band energies, 3 runs (50 atoms, 24 k-points): from 20 s (bands at 36 k-points) to 29 s (bands at 60 k-points) on 16 vCPUs (Intel Xeon), summing to 70 s.", "Together these used 5.7 vCPU-hours."]}}